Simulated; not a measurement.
{"formula": "CuGaSiSe4", "space_group": "I-4", "property": "surface energy and band edges", "of": {"face": "(1 1 0)", "terminations": ["SiSe2, with CuGaSe2 at 1.99 Å beneath it as cut", "CuGaSe2, with SiSe2 at 1.99 Å beneath it as cut"]}, "method": {"name": "r²SCAN on a slab, with HSE06 for the band edges that are marked so", "program": "dft", "known_error": "In our tests on ten faces, ionisation energies were on average 0.4 eV off in HSE06 and 0.8 in r²SCAN, and up to 1.1 and 1.7 too low (MgO), and seven faces' affinities 0.3 and 0.4 eV off on average, and up to 0.9 and 1.2; the surface energy is untested."}, "notes": ["The band edges are the crystal's own, and leave out the face's states in the gap, which either side may hold.", "The cut breaks 2.4 Cu–Se (2.42 Å), 2.4 Ga–Se (2.43 Å) and 2.4 Si–Se (2.29 Å) bonds per nm², for the two new faces together.", "The slab's two sides differ, so its energy and stress are their means, and any pair of numbers is in the order of the terminations.", "The slab is bare and stoichiometric. A learned potential (PET-OMat) chose its cut and starting positions, from which r²SCAN relaxed it, with its middle held. A reconstruction may have been missed.", "The remaining notes are on the crystal's structure and ground state.", "r²SCAN puts Cu's and Ag's filled d levels too high, so such a compound's gap is typically 0.6 to 1.1 eV too narrow, and can close."], "values": {"mean_surface_energy_J_per_m2": 0.47, "ionisation_energy_eV": [5.76, 6.1], "electron_affinity_eV": [3.88, 4.22], "ionisation_energy_hse06_eV": [6.29, 6.7], "electron_affinity_hse06_eV": [3.65, 4.06], "filled_surface_states_above_valence_top_eV": 0.1, "empty_surface_states_below_conduction_bottom_eV": 0.67, "mean_tensile_surface_stress_averaged_over_directions_N_per_m": 0.5, "outer_atoms_move_out_from_slab_middle_A": [{"Se": {"least": 0.01, "greatest": 0.29}, "Si": -0.63}, {"Se": {"least": -0.03, "greatest": 0.76}, "Cu": -0.43, "Ga": -0.38}]}, "structure": {"cell": {"a": 5.63, "c": 10.279}, "sites": [["Cu", "2a", 0, 0, 0], ["Ga", "2b", 0, 0, 0.5], ["Si", "2c", 0, 0.5, 0.25], ["Se", "8g", 0.2454, 0.2527, 0.1344]], "relaxed_in": "r²SCAN", "starting_structure": "a calculated one, made by putting other elements into a structure from the Materials Project or the Crystallography Open Database and relaxing it with the learned potential PET-OMat", "slab": {"atoms": 42, "thickness_A": 23.9, "surface_cell": {"a": 6.5, "b": 6.5, "gamma": 104.5}}}, "ground_state": {"method": "r²SCAN", "program": "dft", "energy_above_hull_meV_per_atom": 8, "magnetic_order": "none"}, "notes_on_the_results": {"notes": ["Relaxing forms new Cu–Si bonds of 2.54 Å.", "Another cut of this face gives 0.54 J/m², as the mean of its two sides."]}, "run_times": {"this_property": ["The learned potential PET-OMat, first guess at the structure, which DFT may not use (7 atoms): 10 s on 4 vCPUs (Intel Xeon).", "The learned potential PET-OMat, screening and relaxations of candidate slabs, 4 runs (at most 128 atoms): from 68 s (1 face) to 5.1 min (13 faces) on 16 vCPUs (AMD EPYC), summing to 9.2 min.", "r²SCAN single point, 16 runs: from 19 s (56 atoms, 2 k-points, cell with vacuum) to 2.5 min (42 atoms, 81 k-points, cell with vacuum) on 16 vCPUs (AMD EPYC), summing to 18 min.", "r²SCAN single point, 8 runs: from 9 s (7 atoms, 72 k-points) to 40 s (28 atoms, 8 k-points, cell with vacuum) on 4 vCPUs (AMD EPYC), summing to 2.5 min.", "r²SCAN relaxation in a fixed cell, 6 runs (cell with vacuum): from 22 s (28 atoms, 6 k-points, 5 steps) to 2.4 min (84 atoms, 6 k-points, 7 steps) on 16 vCPUs (AMD EPYC), summing to 5.8 min.", "r²SCAN single point with band energies, 3 runs (cell with vacuum): from 52 s (42 atoms, 16 k-points, bands at 20 k-points) to 3.8 min (84 atoms, 8 k-points, bands at 17 k-points) on 16 vCPUs (AMD EPYC), summing to 6.0 min.", "r²SCAN single point with band energies (7 atoms, 4×4×4 k-mesh, bands at 1 k-point): 7 s on 4 vCPUs (AMD EPYC).", "HSE06 single point (7 atoms, 4×4×4 k-mesh): 16 s on 16 vCPUs (AMD EPYC).", "HSE06 single point, 3 runs (cell with vacuum): from 42 s (28 atoms, 4 k-points) to 83 s (28 atoms, 6 k-points) on 16 vCPUs (AMD EPYC), summing to 3.4 min.", "Together these used 11 vCPU-hours.", "These runs were for 5 cuts of its faces together."]}}